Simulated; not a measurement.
{"formula": "ZrMoO5", "space_group": "C2/c", "property": "infrared spectrum", "method": {"name": "r²SCAN, from the harmonic vibrations at Γ and the Born charges", "program": "dft", "known_error": "In our tests of r²SCAN on 200 measured infrared and Raman lines of 41 crystals, half of the frequencies were within 1.6% and nine in ten within 7%, soft ones worst, but no intensity was compared with a measurement."}, "notes": ["By symmetry, the optical modes are 8Ag + 10Bg, seen in Raman spectra alone; and 10Au + 11Bu, seen in infrared spectra alone.", "Only a few kinds of bond are examined in naming a mode's motion, so it may also stretch others.", "The lines are at their harmonic, transverse frequencies. Stability away from Γ wasn't calculated. Intensities are areas, averaged over directions and for a mole of the formula as it's written. A relative one has the largest as 100, and is null where symmetry forbids the line. Brackets give the direction of the field that is absorbed. Only the main shares of the kinetic energy are given.", "The remaining notes are on the crystal's structure and ground state.", "The gap in r²SCAN is typically 20 to 30% too narrow, by our tests."], "caution": "Some of these results are doubtful; see the notes after them.", "structure": {"cell": {"a": 8.261, "b": 8.178, "c": 7.812, "beta": 119.01}, "sites": [["Zr", "4a", 0, 0, 0], ["Mo", "4e", 0, 0.385, 0.25], ["O", "4e", 0, 0.9515, 0.25], ["O", "8f", -0.0128, 0.2568, 0.062], ["O", "8f", 0.2016, 0.5059, 0.3435]], "relaxed_in": "r²SCAN", "starting_structure": "a calculated one from the Alexandria database"}, "values": {"infrared_active_lines": 21, "strongest_line_cm-1": 410, "its_intensity_km_per_mol": 2639, "total_intensity_km_per_mol": 9904, "highest_polar_longitudinal_frequency_cm-1": 974, "lines": [{"frequency_cm-1": 32, "symmetry": "Bu (⊥ b)", "relative_intensity": 14, "raman_active": false, "kinetic_energy": "O 95%"}, {"frequency_cm-1": 48, "symmetry": "Bg", "relative_intensity": null, "raman_active": true, "kinetic_energy": "O 67%, Mo 33%"}, {"frequency_cm-1": 77, "symmetry": "Bu (⊥ b)", "relative_intensity": 2, "raman_active": false, "kinetic_energy": "Zr 72%, O 16%"}, {"frequency_cm-1": 89, "symmetry": "Bg", "relative_intensity": null, "raman_active": true, "kinetic_energy": "O 58%, Mo 42%", "motion": "shifts MoO₄ groups"}, {"frequency_cm-1": 92, "symmetry": "Au (∥ b)", "relative_intensity": 5, "raman_active": false, "kinetic_energy": "O 74%, Zr 22%"}, {"frequency_cm-1": 134, "symmetry": "Au (∥ b)", "relative_intensity": 1, "raman_active": false, "kinetic_energy": "O 91%", "motion": "turns MoO₄ groups"}, {"frequency_cm-1": 137, "symmetry": "Bu (⊥ b)", "relative_intensity": 16, "raman_active": false, "kinetic_energy": "Zr 55%, O 29%, Mo 15%"}, {"frequency_cm-1": 139, "symmetry": "Ag", "relative_intensity": null, "raman_active": true, "kinetic_energy": "O 81%, Mo 19%", "motion": "turns MoO₄ groups"}, {"frequency_cm-1": 155, "symmetry": "Bu (⊥ b)", "relative_intensity": 9, "raman_active": false, "kinetic_energy": "Zr 48%, O 44%"}, {"frequency_cm-1": 156, "symmetry": "Ag", "relative_intensity": null, "raman_active": true, "kinetic_energy": "Mo 53%, O 47%", "motion": "shifts MoO₄ groups"}, {"frequency_cm-1": 158, "symmetry": "Bg", "relative_intensity": null, "raman_active": true, "kinetic_energy": "O 77%, Mo 23%"}, {"frequency_cm-1": 169, "symmetry": "Au (∥ b)", "relative_intensity": 6, "raman_active": false, "kinetic_energy": "Zr 75%, O 23%"}, {"frequency_cm-1": 202, "symmetry": "Au (∥ b)", "relative_intensity": 4, "raman_active": false, "kinetic_energy": "Zr 50%, Mo 29%, O 21%"}, {"frequency_cm-1": 224, "symmetry": "Bu (⊥ b)", "relative_intensity": 10, "raman_active": false, "kinetic_energy": "O 82%", "motion": "turns MoO₄ groups"}, {"frequency_cm-1": 264, "symmetry": "Bg", "relative_intensity": null, "raman_active": true, "kinetic_energy": "O 62%, Mo 38%"}, {"frequency_cm-1": 269, "symmetry": "Ag", "relative_intensity": null, "raman_active": true, "kinetic_energy": "O 100%"}, {"frequency_cm-1": 277, "symmetry": "Bg", "relative_intensity": null, "raman_active": true, "kinetic_energy": "O 98%"}, {"frequency_cm-1": 283, "symmetry": "Bu (⊥ b)", "relative_intensity": 11, "raman_active": false, "kinetic_energy": "O 60%, Zr 23%, Mo 18%", "motion": "stretches Zr–O"}, {"frequency_cm-1": 302, "symmetry": "Ag", "relative_intensity": null, "raman_active": true, "kinetic_energy": "O 99%", "motion": "bends MoO₄ groups"}, {"frequency_cm-1": 303, "symmetry": "Bu (⊥ b)", "relative_intensity": 6, "raman_active": false, "kinetic_energy": "O 81%", "motion": "bends MoO₄ groups"}, {"frequency_cm-1": 304, "symmetry": "Au (∥ b)", "relative_intensity": 0, "raman_active": false, "kinetic_energy": "O 95%", "motion": "bends MoO₄ groups"}, {"frequency_cm-1": 329, "symmetry": "Bu (⊥ b)", "relative_intensity": 13, "raman_active": false, "kinetic_energy": "O 78%", "motion": "bends MoO₄ groups"}, {"frequency_cm-1": 342, "symmetry": "Au (∥ b)", "relative_intensity": 6, "raman_active": false, "kinetic_energy": "O 79%, Zr 19%", "motion": "bends MoO₄ groups"}, {"frequency_cm-1": 352, "symmetry": "Bg", "relative_intensity": null, "raman_active": true, "kinetic_energy": "O 92%", "motion": "bends MoO₄ groups"}, {"frequency_cm-1": 371, "symmetry": "Ag", "relative_intensity": null, "raman_active": true, "kinetic_energy": "O 97%", "motion": "bends MoO₄ groups"}, {"frequency_cm-1": 377, "symmetry": "Au (∥ b)", "relative_intensity": 4, "raman_active": false, "kinetic_energy": "O 90%", "motion": "bends MoO₄ groups"}, {"frequency_cm-1": 380, "symmetry": "Bg", "relative_intensity": null, "raman_active": true, "kinetic_energy": "O 84%, Mo 16%", "motion": "bends MoO₄ groups"}, {"frequency_cm-1": 384, "symmetry": "Ag", "relative_intensity": null, "raman_active": true, "kinetic_energy": "O 95%", "motion": "bends MoO₄ groups"}, {"frequency_cm-1": 404, "symmetry": "Au (∥ b)", "relative_intensity": 2, "raman_active": false, "kinetic_energy": "Zr 79%, O 20%"}, {"frequency_cm-1": 410, "symmetry": "Bu (⊥ b)", "relative_intensity": 100, "raman_active": false, "kinetic_energy": "O 97%", "motion": "stretches Zr–O"}, {"frequency_cm-1": 744, "symmetry": "Bg", "relative_intensity": null, "raman_active": true, "kinetic_energy": "O 92%", "motion": "stretches Zr–O"}, {"frequency_cm-1": 804, "symmetry": "Bu (⊥ b)", "relative_intensity": 35, "raman_active": false, "kinetic_energy": "O 80%, Mo 20%", "motion": "stretches Mo–O antisymmetrically"}, {"frequency_cm-1": 819, "symmetry": "Bg", "relative_intensity": null, "raman_active": true, "kinetic_energy": "O 80%, Mo 20%", "motion": "stretches Mo–O antisymmetrically"}, {"frequency_cm-1": 821, "symmetry": "Ag", "relative_intensity": null, "raman_active": true, "kinetic_energy": "O 80%, Mo 20%", "motion": "stretches Mo–O antisymmetrically"}, {"frequency_cm-1": 821, "symmetry": "Au (∥ b)", "relative_intensity": 54, "raman_active": false, "kinetic_energy": "O 78%, Mo 22%", "motion": "stretches Mo–O antisymmetrically"}, {"frequency_cm-1": 827, "symmetry": "Bu (⊥ b)", "relative_intensity": 75, "raman_active": false, "kinetic_energy": "O 78%, Mo 22%", "motion": "stretches Mo–O antisymmetrically"}, {"frequency_cm-1": 952, "symmetry": "Au (∥ b)", "relative_intensity": 1, "raman_active": false, "kinetic_energy": "O 99%", "motion": "stretches Mo–O symmetrically"}, {"frequency_cm-1": 959, "symmetry": "Bg", "relative_intensity": null, "raman_active": true, "kinetic_energy": "O 89%", "motion": "stretches Mo–O antisymmetrically"}, {"frequency_cm-1": 973, "symmetry": "Ag", "relative_intensity": null, "raman_active": true, "kinetic_energy": "O 100%", "motion": "stretches Mo–O symmetrically"}]}, "ground_state": {"method": "r²SCAN", "program": "dft", "energy_above_hull_meV_per_atom": 88, "magnetic_order": "none"}, "notes_on_the_results": {"notes": ["The Born charges, as means over directions and each element's atoms, are 6.60 for Zr, 4.28 for Mo and −2.18 for O. A line's dipole needn't follow from the mean Born charges, since their principal values run from 4.43 to 8.80 for Zr and from −6.70 to −0.62 for O.", "The polar mode at 32 cm⁻¹ is so soft that a small error in the forces would move it far."]}, "run_times": {"this_property": ["r²SCAN DFPT Γ-point phonons, permittivity and Born charges with their ground state (14 atoms, 64 k-points, further k-points of its own for the field's response): 45 s on 16 vCPUs (AMD EPYC)."]}}